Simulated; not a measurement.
{"formula": "Ba6Ge25", "space_group": "P4_132", "property": "formation and cohesive energy", "units": {"formation energy": "eV per atom", "cohesive energy": "eV per atom"}, "notes": ["These energies are for 0 K, without zero-point motion, and without spin–orbit coupling unless their method names it.", "The starting structure is a measured one from the Crystallography Open Database, with 124 atoms in the primitive cell.", "A method without structure_from relaxed the crystal itself. Its time sums all of its runs on this crystal, with any search of magnetic orders. A method with structure_from starts from that ground state, whose runs its time leaves out, and so does one with relaxed_again_from, which then relaxes the crystal by its own method. Runs on elements and free atoms, which many crystals share, are mostly left out too. Machines differ, so like runs' times can differ severalfold. K-points are counted before symmetry."], "calculated": {"the local density approximation": [{"method": "LDA", "program": "our DFT code", "notes": ["Its PAW files were made for PBE, and in tests two programs' LDA formation energies typically differed by 0.01 eV per atom, and by 0.02 in oxides."], "values": {"formation energy": -0.343}, "vCPU_hours": 6.1, "longest_run": "Our DFT code, LDA single point with band energies (124 atoms, 3×3×3 k-mesh, bands at 26 k-points): 14 min on 16 vCPUs (Intel Xeon)"}], "GGAs": [{"method": "AM05", "program": "VASP 6.6.1", "values": {"formation energy": -0.308}}, {"method": "BLYP", "program": "our DFT code", "values": {"formation energy": -0.27}, "vCPU_hours": 5.2, "longest_run": "Our DFT code, BLYP relaxation (124 atoms, 3×3×3 k-mesh, 8 steps): 10 min on 16 vCPUs (Intel Xeon)"}, {"method": "PBE", "program": "our DFT code", "values": {"formation energy": -0.298}, "vCPU_hours": 6.8, "longest_run": "Our DFT code, PBE single point with band energies (124 atoms, 3×3×3 k-mesh, bands at 26 k-points): 15 min on 16 vCPUs (Intel Xeon)"}, {"method": "PBEsol", "program": "our DFT code", "values": {"formation energy": -0.333}, "vCPU_hours": 3.3, "longest_run": "Our DFT code, PBEsol single point with band energies (124 atoms, 3×3×3 k-mesh, bands at 26 k-points): 6.9 min on 16 vCPUs (AMD EPYC)"}, {"method": "revPBE", "program": "our DFT code", "values": {"formation energy": -0.281}, "vCPU_hours": 7.2, "longest_run": "Our DFT code, revPBE single point with band energies (124 atoms, 3×3×3 k-mesh, bands at 26 k-points): 14 min on 16 vCPUs (Intel Xeon)"}, {"method": "RPBE", "program": "our DFT code", "values": {"formation energy": -0.274}, "vCPU_hours": 6.7, "longest_run": "Our DFT code, RPBE single point with band energies (124 atoms, 3×3×3 k-mesh, bands at 26 k-points): 16 min on 16 vCPUs (Intel Xeon)"}], "GGAs with dispersion forces": [{"method": "PBE+D3", "program": "our DFT code", "values": {"formation energy": -0.332}, "vCPU_hours": 4.4, "longest_run": "Our DFT code, PBE+D3 single point with band energies (124 atoms, 3×3×3 k-mesh, bands at 26 k-points): 9.3 min on 16 vCPUs (Intel Xeon)"}, {"method": "revPBE+D3", "program": "our DFT code", "values": {"formation energy": -0.333}, "vCPU_hours": 4.4, "longest_run": "Our DFT code, revPBE+D3 single point with band energies (124 atoms, 3×3×3 k-mesh, bands at 26 k-points): 6.5 min on 16 vCPUs (AMD EPYC)"}], "meta-GGAs": [{"method": "r²SCAN", "program": "our DFT code", "values": {"formation energy": -0.324, "cohesive energy": 3.85}, "vCPU_hours": 7.2, "longest_run": "Our DFT code, r²SCAN single point with band energies (124 atoms, 3×3×3 k-mesh, bands at 26 k-points): 11 min on 16 vCPUs (Intel Xeon)"}, {"method": "r²SCAN+D3", "program": "our DFT code", "values": {"formation energy": -0.338}, "vCPU_hours": 4.8, "longest_run": "Our DFT code, r²SCAN+D3 single point with band energies (124 atoms, 3×3×3 k-mesh, bands at 26 k-points): 8.0 min on 16 vCPUs (AMD EPYC)"}, {"method": "r²SCAN+D4", "program": "our DFT code", "values": {"formation energy": -0.324}, "vCPU_hours": 7.7, "longest_run": "Our DFT code, r²SCAN+D4 single point with band energies (124 atoms, 3×3×3 k-mesh, bands at 26 k-points): 20 min on 16 vCPUs (Intel Xeon)"}, {"method": "r²SCAN+rVV10", "program": "our DFT code", "values": {"formation energy": -0.345, "cohesive energy": 4.05}, "vCPU_hours": 7.6, "longest_run": "Our DFT code, r²SCAN+rVV10 single point with band energies (124 atoms, 3×3×3 k-mesh, bands at 26 k-points): 15 min on 16 vCPUs (Intel Xeon)"}], "hybrid functionals": [{"method": "B3LYP", "program": "our DFT code", "values": {"formation energy": -0.253}, "vCPU_hours": 37, "longest_run": "Our DFT code, B3LYP relaxation (124 atoms, 4 k-points, 10 steps): 29 min on 32 vCPUs (Intel Xeon)"}, {"method": "HSE06", "program": "our DFT code", "values": {"formation energy": -0.284}, "vCPU_hours": 240, "longest_run": "Our DFT code, HSE06 single point with band energies (124 atoms, 4 k-points, bands at 3 k-points): 5.4 h on 32 vCPUs (AMD EPYC)"}, {"method": "HSE06+D3", "program": "our DFT code", "values": {"formation energy": -0.347}, "vCPU_hours": 219, "longest_run": "Our DFT code, HSE06+D3 relaxation (124 atoms, 4 k-points, 4 steps): 3.4 h on 32 vCPUs (Intel Xeon)"}, {"method": "HSEsol", "program": "our DFT code", "values": {"formation energy": -0.308}, "vCPU_hours": 60, "longest_run": "Our DFT code, HSEsol relaxation (124 atoms, 4 k-points, 4 steps): 1.7 h on 32 vCPUs (AMD EPYC)"}, {"method": "PBE0", "program": "our DFT code", "values": {"formation energy": -0.277}, "vCPU_hours": 29, "longest_run": "Our DFT code, PBE0 relaxation (124 atoms, 4 k-points, 4 steps): 16 min on 32 vCPUs (AMD EPYC)"}, {"method": "r²SCAN0", "program": "our DFT code", "values": {"formation energy": -0.293}, "vCPU_hours": 27, "longest_run": "Our DFT code, r²SCAN0 single point with band energies (124 atoms, 4 k-points, bands at 3 k-points): 17 min on 32 vCPUs (AMD EPYC)"}, {"method": "r²SCANh", "program": "our DFT code", "values": {"formation energy": -0.313}, "vCPU_hours": 27, "longest_run": "Our DFT code, r²SCANh relaxation (124 atoms, 4 k-points, 4 steps): 16 min on 32 vCPUs (Intel Xeon)"}]}, "without_a_value": [{"methods": ["BEEF-vdW in VASP", "vdW-DF2 in VASP", "rev-vdW-DF2 in VASP", "optB86b-vdW in VASP", "optB88-vdW in VASP", "vdW-DF-cx in VASP", "vdW-DF3-opt2 in VASP", "rVV10 in VASP", "LAK in VASP", "r²SCAN in VASP", "SCAN in VASP", "revTPSS in VASP"], "why": "It gave no result. It was stopped before it finished."}, {"methods": ["MS2 in VASP"], "why": "It gave no result. VASP ran short of memory."}, {"methods": ["OFR2 in VASP"], "why": "Our set-up doesn't run it."}]}